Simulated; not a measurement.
{"formula": "GaCr(BO3)2", "space_group": "R-3", "property": "effective masses", "method": {"name": "r²SCAN+U without spin–orbit coupling or phonons, as the bare bands' conductivity masses, averaged over each edge's carriers at 300 K", "program": "The DFT code and BoltzTraP2 26.3.1"}, "notes": ["A carrier's mass is the harmonic mean over directions.", "The distance to the next band is the least at one k-point, among the states within 0.1 eV of the edge.", "A density-of-states mass is that of one band with both spins which would hold as many carriers.", "The moments are held in their order, which a real crystal may have lost at 300 K. Another order, even of nearly the same energy, can halve or double a heavy mass.", "These masses can depend strongly on the U, and with the same U two codes differed by a quarter in one of our tests. Real carriers in such a crystal may hop as small polarons, which are left out.", "Coordinates of k are in the reciprocal axes of the conventional cell.", "The remaining notes are on the crystal's structure and ground state.", "In our tests on oxides, the gap in r²SCAN with a U missed measured ones by 0.5 eV on average, and was about as often too wide as too narrow.", "r²SCAN+U can choose the wrong magnetic order, or give one to a crystal that really has none."], "caution": "Some of these results are doubtful; see the notes after them.", "structure": {"cell": {"a": 4.579, "c": 14.253}, "sites": [["Ga", "3a", 0, 0, 0], ["Cr", "3b", 0, 0, 0.5], ["B", "6c", 0, 0, 0.2505], ["O", "18f", 0.0011, 0.3011, 0.7495]], "relaxed_in": "r²SCAN+U (U = 1 eV on Cr)", "starting_structure": "a calculated one from the Alexandria database"}, "values": {"electron_mass_mₑ": 6.6, "electron_masses_by_direction_mₑ": {"in the ab plane": 5.8, "along c": 9.2}, "electron_density_of_states_mass_mₑ": 15, "effective_density_of_conduction_states_at_300_K_per_cm3": 1.5e+21, "conduction_bottom_at": "near k = (0.18, 0.22, 0.56)", "distance_to_the_next_conduction_band_of_its_spin_eV": 0.01, "distance_to_the_conduction_bottom_of_the_other_spin_eV": 0.58, "hole_mass_mₑ": 3.3, "hole_masses_by_direction_mₑ": {"in the ab plane": 4.4, "along c": 2.2}, "hole_density_of_states_mass_mₑ": 7.9, "effective_density_of_valence_states_at_300_K_per_cm3": 5.6e+20, "valence_top_at": "near k = (0.3, 0.13, 0.72)", "distance_to_the_next_valence_band_of_its_spin_eV": 0.33, "distance_to_the_valence_top_of_the_other_spin_eV": 0.79}, "ground_state": {"method": "r²SCAN+U", "program": "dft", "energy_above_hull_meV_per_atom": 0, "magnetic_order": "ferromagnetic"}, "notes_on_the_results": {"on_the_method": {"known_error": "We have no test on magnets or on bands as narrow as its electrons' and holes', whose masses depend strongly on the functional and the U, and whose real carriers often hop as small polarons."}}, "run_times": {"this_property": ["r²SCAN+U single point with band energies, 6 runs (10 atoms, 8×8×8 k-mesh, spin-polarised): from 7 s (bands at 2 k-points) to 16 s (bands at 262 k-points) on 16 vCPUs (AMD EPYC), summing to 71 s.", "BoltzTraP2, band interpolation and Boltzmann transport (10 atoms, 4 bands, 622 irreducible k-points): 16 s on 4 vCPUs (Intel Xeon).", "Together these used 20 vCPU-minutes."]}}